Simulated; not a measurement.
{"formula": "Sc12Co6Ga", "space_group": "Im-3", "property": "plasma frequency and Fermi velocity", "method": {"name": "r²SCAN", "program": "The DFT code and BoltzTraP2 26.3.1", "known_error": "In our tests on 28 metals, its plasma frequencies missed the measured ones by 13% in the median and were mostly too high, most of all in the magnets Fe and FeSn, at 1.7 and 2.6 times the measured."}, "notes": ["BoltzTraP2 interpolated the bands from 98 irreducible k-points. The sums over the Fermi surface are at 300 K, without spin–orbit coupling. The plasma frequency is Drude's, unscreened. All electrons are taken to have one mean free path λ, which isn't calculated. Correlations that make electrons heavier are left out.", "These are the figures of the magnetic order that is given, and can change much with that order.", "The remaining notes are on the crystal's structure and ground state.", "r²SCAN puts the magnetic metals Cr, Fe and Co too low in energy beside many of their compounds, so one that has been made can seem unstable, most of all where that element is among its competing phases.", "r²SCAN can give a metal moments that are too large, or that the real one lacks, and can choose the wrong order."], "structure": {"cell": {"a": 8.928}, "sites": [["Sc", "24g", 0, 0.1944, 0.2938], ["Co", "12e", 0.12, 0, 0.5], ["Ga", "2a", 0, 0, 0]], "relaxed_in": "r²SCAN", "starting_structure": "a calculated one from the Alexandria database"}, "values": {"plasma_frequency_eV": 1.34, "rms_fermi_velocity_1e5_m_per_s": 1.46, "resistivity_times_mean_free_path_1e-16_ohm_m2": 43.9, "spin_polarisation_of_current_percent": -59}, "ground_state": {"method": "r²SCAN", "program": "dft", "energy_above_hull_meV_per_atom": 63, "magnetic_order": "ferrimagnetic"}, "notes_on_the_results": {"notes": ["The mean plasma frequency is 0.60 eV for the majority spin and 1.19 eV for the minority spin, which add in squares. In these sums the two spins have 0.14 and 0.46 states per eV and atom, with root-mean-square velocities of 1.36 and 1.49 × 10⁵ m/s. With one relaxation time, the current's spin polarisation is 59%, in favour of the minority spin."]}, "run_times": {"this_property": ["r²SCAN single point with band energies, 5 runs (19 atoms, 256 k-points, spin-polarised): from 32 s (bands at 18 k-points) to 2.7 min (bands at 320 k-points) on 16 vCPUs (AMD EPYC), summing to 7.2 min.", "BoltzTraP2, band interpolation and Boltzmann transport, 3 runs (19 atoms): from 5 s (18 bands, 18 irreducible k-points) to 6 s (19 bands, 98 irreducible k-points) on 4 vCPUs (Intel Xeon), summing to 16 s.", "Together these used 1.9 vCPU-hours."]}}